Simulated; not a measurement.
{"property": "formation energy and charge levels of a defect in a 2D semiconductor or insulator", "host": "monolayer HfSe₂ (1T)", "formula": "HfSe2", "defect": "vanadium (V) on a site of Hf", "symbol": "V_Hf", "series": ["Atoms on a site of Hf, in monolayer HfSe₂, with what is put in changing", "Monolayers with V on the site of a cation, with the host changing"], "method": "Plane-wave PAW DFT in our DFT code, on a free-standing monolayer that repeats only in its plane, with no symmetry and no vibrations. r²SCAN+rVV10 made 65 rough relaxations in a cell of 36 sites at one k-point, from different sites, remade bonds, random moves and net spins, and from the lowest neutral shapes among 120 relaxations in the learned potential PET-MAD and in another. r²SCAN+rVV10 relaxed the lowest few at each charge in the main cell of 108 sites at Γ, and HSE06, which has no dispersion here, relaxed the lowest few of those, and each charge's shape at the next. r²SCAN+rVV10 also tried HSE06's lowest. rev-vdW-DF2 relaxed only r²SCAN+rVV10's lowest, or failing that HSE06's. Each of these three functionals has its own lattice, which is held. Forces were brought under 0.025 eV/Å. The charges from −2 to +2 were tried. The screened hybrid is a single point on HSE06's structure. It is r²SCAN with a share of exact exchange that follows the sheet's calculated screening, from 8% at short range to 100% at long range. Spin–orbit coupling is only in the values that name it, which are single points with any moment along the normal. Each listed charge's lowest state in the main cell was tested by our DFT code's search for lower electronic states. A charged cell is corrected to a lone defect by our own form of the dielectric-slab correction (after Komsa and others, Phys. Rev. X 4, 031044), with r²SCAN+rVV10's static polarisabilities and the far atoms' potentials. The large cell has 192 sites.", "lab_check_and_known_error": "This kind missed its lab check for levels, sites and ionisation energies, and passed it for the type of doping. The levels were measured by tunnelling in Mo and W dichalcogenides on substrates, while these sheets are free, and are themselves uncertain by 0.1 to 0.35 eV. With spin–orbit shifts added, HSE06's one-electron levels missed 21 measured depths by 0.30 eV on average (14% of the gap, against a mark of 10%), mostly by being shallower, and ordered 87% of clearly different pairs rightly. Its charge transition levels missed 12 by 0.29 eV (15%), the screened hybrid's by 0.27 (14%), and both ordered only 55% rightly. HSE06 had the measured type of doping in 24 of 26 cases, and the site, shape or spin in 10 of 14, some of them measured on thicker crystals, and two hosts' ionisation energies missed by 3% on average. Before doubtful measurements were set aside those were 25 of 29, 10 of 15 and, for three hosts, 6%. No formation energy was checked against a measurement. In r²SCAN+rVV10, and mostly in Mo and W dichalcogenides, a cell about twice as large moved formation energies and levels by 0.02 eV on average (under 1% of the mean energy or gap), though a shallow carrier's can move by 0.2. In that functional VASP repeated 49 formation energies to 0.02 eV on average (0.7% of their mean size), and 99 levels to under 0.01 eV (0.3% of the gap). In 59 cases from across this kind, a search with three times the starts found an HSE06 state that was over 0.1 eV lower (4% of a typical gap) at 10 of 195 charges, by up to 0.85 eV, though at none in a Mo or W dichalcogenide.", "definitions": "A defect counts as named while its guests stay near their sites and no other atom leaves its own by most of a bond. Other defects of the same atoms, such as swaps, weren't searched in full. Charge transition levels are thermodynamic, between the lowest shapes and spins found at each charge, and include the weakly screened energy of charging a sheet in vacuum. Of the band gaps, only the screened hybrid's and G₀W₀'s have that energy too, so a level just beyond another method's edge (a negative depth) can be inside a free sheet's gap. The screened hybrid's depths can be a few tenths of an eV too large, as its gap is mostly wider than G₀W₀'s and lacks spin–orbit coupling. A substrate or a dielectric would narrow the gap, and make donors and acceptors shallower. A carrier spreads over the cell if its mean weight on the outer half of the atoms is over 60% of that on all. A charge that is only such a carrier isn't counted, and a method that doesn't hold a charge has no value for its levels. A defect that is positive at mid-gap acts as a donor, and one that is negative as an acceptor, while a neutral one may still be a deep trap. There two charges are given where a level lies within 0.1 eV, and a neutral defect's spread carrier counts as given up. The screening length is 2π times the in-plane polarisability. One-electron levels are Kohn–Sham eigenvalues above that method's valence band, aligned by the far atoms with no charge correction. They're among the ten bands on either side of the last filled one, less those that spread over the cell. Without spin or spin–orbit coupling each holds two electrons. HSE06's solid reservoirs have r²SCAN+rVV10's cells, which are scaled to its own minimum unless they hold layers, chains or molecules. In a limit that is rich in one of the host's elements, the monolayer sets the other's, and no further compound is considered. A method in which the monolayer is unstable against its elements has no such limits. Heights count from the bent sheet, and nearest atoms are in Å from the defect's middle, with z along the normal. Moments are Hirshfeld's. A small v is a vacancy.", "notes": ["HSE06 suits metals poorly, so its formation energies that rest on metallic vanadium are less sure, though the levels don't rest on that. In HSE06, r²SCAN+rVV10 and rev-vdW-DF2 that metal has a cohesion of about 3.5, 4.9 and 5.6 eV an atom.", "V_Hf(0) has a spin that may depend on the cell and its k-point, since carriers spread over the cell.", "V_Hf(0) ended with other moments in r²SCAN+rVV10 with spin–orbit coupling than it started with.", "At the charge +2, r²SCAN+rVV10 didn't hold a further hole at the defect.", "At the charge +1, HSE06 didn't hold a further hole at the defect.", "In HSE06 the charge -2 is stable over less than 0.15 eV, which is within the method's error."], "host_values": {"lattice_constants_Å": {"HSE06": [3.771], "r²SCAN+rVV10": [3.755], "rev-vdW-DF2": [3.75]}, "bonds_in_HSE06_Å": {"Hf–Se": [2.68]}, "band_gap_eV": {"HSE06": 1.36, "screened hybrid": 2.06, "r²SCAN+rVV10": 0.95, "rev-vdW-DF2": 0.57, "r²SCAN+rVV10 with spin–orbit coupling": 0.78, "G₀W₀ from r²SCAN, on HSE06's structure": 2.03}, "valence_band_from_the_vacuum_eV": {"HSE06": -6.14, "screened hybrid": -6.49, "r²SCAN+rVV10": -5.9, "rev-vdW-DF2": -5.69, "r²SCAN+rVV10 with spin–orbit coupling": -5.71}, "static_screening_length_in_r²SCAN+rVV10_Å": 133.8, "formation_energy_eV_per_formula_unit": {"HSE06": -4.65, "r²SCAN+rVV10": -4.4, "rev-vdW-DF2": -3.82}}, "formation_energy_when_neutral_eV": {"caution": "Some of these results are doubtful; see the notes after them.", "from non-magnetic bcc V and hcp Hf": {"HSE06": 2.18, "r²SCAN+rVV10": 2.59, "rev-vdW-DF2": 2.6, "r²SCAN+rVV10 in the large cell": 2.62}, "on the two limits": "They are lower bounds, since a guest's own compounds with the host's elements may form first, which can raise them by several eV.", "Hf-rich, with V from non-magnetic bcc V": {"HSE06": 2.18, "r²SCAN+rVV10": 2.59, "rev-vdW-DF2": 2.6}, "Se-rich, with V from non-magnetic bcc V": {"HSE06": -2.47, "r²SCAN+rVV10": -1.82, "rev-vdW-DF2": -1.22}, "notes_on_the_results": {"caution": ["A carrier spreads over the cell, so this value depends on the cell's size. In r²SCAN+rVV10 it moves by +0.28 eV from Γ to the zone's boundary."]}}, "charge_with_the_Fermi_level_at_mid_gap": {"HSE06": "-1", "screened hybrid": "-1", "r²SCAN+rVV10": "-1", "rev-vdW-DF2": "-1"}, "charges_stable_within_the_gap": {"HSE06": [0, -1, -2], "screened hybrid": [0, -1, -2]}, "charge_transition_levels": [{"transition": "(0/-1)", "caution": "Some of these results are doubtful; see the notes after them.", "from_the_vacuum_eV": {"HSE06": -5.93, "screened hybrid": -5.95, "r²SCAN+rVV10": -5.72, "rev-vdW-DF2": -5.52, "r²SCAN+rVV10 with spin–orbit coupling": -5.54, "r²SCAN+rVV10 in the large cell": -5.73}, "above_the_valence_band_eV": {"HSE06": 0.21, "screened hybrid": 0.54, "r²SCAN+rVV10": 0.18, "rev-vdW-DF2": 0.18, "r²SCAN+rVV10 with spin–orbit coupling": 0.17, "r²SCAN+rVV10 in the large cell": 0.17}, "below_the_conduction_band_eV": {"HSE06": 1.15, "screened hybrid": 1.51, "r²SCAN+rVV10": 0.77, "rev-vdW-DF2": 0.39, "r²SCAN+rVV10 with spin–orbit coupling": 0.61, "r²SCAN+rVV10 in the large cell": 0.79}, "notes_on_the_results": {"caution": ["A carrier spreads over the cell, so this is a shallow, band-like level whose depth is mostly set by the cell's size, above all in the screened hybrid. In r²SCAN+rVV10 it moves by -0.23 eV from Γ to the zone's boundary."]}}, {"transition": "(-1/-2)", "from_the_vacuum_eV": {"HSE06": -4.79, "screened hybrid": -4.88, "r²SCAN+rVV10": -4.86, "rev-vdW-DF2": -4.96, "r²SCAN+rVV10 with spin–orbit coupling": -4.85, "r²SCAN+rVV10 in the large cell": -4.85}, "above_the_valence_band_eV": {"HSE06": 1.35, "screened hybrid": 1.61, "r²SCAN+rVV10": 1.04, "rev-vdW-DF2": 0.74, "r²SCAN+rVV10 with spin–orbit coupling": 0.86, "r²SCAN+rVV10 in the large cell": 1.05}, "below_the_conduction_band_eV": {"HSE06": 0.01, "screened hybrid": 0.44, "r²SCAN+rVV10": -0.08, "rev-vdW-DF2": -0.17, "r²SCAN+rVV10 with spin–orbit coupling": -0.08, "r²SCAN+rVV10 in the large cell": -0.1}}], "agreement_of_the_methods": "HSE06, r²SCAN+rVV10 and rev-vdW-DF2 agree on the sign of the formation energy from the elements, and span 0.42 eV, or 16% of the largest. HSE06, screened hybrid, r²SCAN+rVV10 and rev-vdW-DF2 agree on its charge at mid-gap. From the vacuum, the 4 functionals' (0/-1) levels span 0.43 eV, or 32% of HSE06's gap. From the vacuum, the 4 functionals' (-1/-2) levels span 0.17 eV, or 12% of HSE06's gap.", "states": [{"charge": 0, "method": "HSE06", "net_spin_μB": 3, "structure": "One V lies on a site of Hf, with 6 Se at 2.62 Å and 6 Hf at 3.70 Å.", "largest_moments_μB": ["V 1.90"], "Bader_charges_e": ["V +1.47"], "holes_spread_over_the_cell": 1, "one_electron_levels_in_the_gap_eV": {"HSE06": [], "r²SCAN+rVV10 with spin–orbit coupling": ["0.51: empty"]}, "nearest_atoms": ["V 0.00 0.00 0.00", "Se 1.84 1.06 -1.54", "Se 0.00 -2.12 -1.54", "Se 0.00 2.12 1.54", "Se -1.84 -1.06 1.54", "Se 1.84 -1.06 1.54", "Se -1.84 1.06 -1.54", "Hf 1.85 -3.20 0.00", "Hf -1.85 3.20 0.00", "Hf 3.70 0.00 0.00", "Hf 1.85 3.20 0.00", "Hf -3.70 0.00 0.00", "Hf -1.85 -3.20 0.00"], "next_states_found": [{"higher_by_eV": {"HSE06": 0.16}, "net_spin_μB": 1, "structure": "One V lies on a site of Hf, with 6 Se at 2.54 (×4) and 2.57 (×2) Å and 6 Hf at 3.73 Å."}]}, {"charge": -1, "method": "HSE06", "net_spin_μB": 2, "structure": "One V lies on a site of Hf, with 6 Se at 2.62 Å and 6 Hf at 3.70 Å.", "largest_moments_μB": ["V 1.91"], "Bader_charges_e": ["V +1.47"], "one_electron_levels_in_the_gap_eV": {"HSE06": [], "r²SCAN+rVV10 with spin–orbit coupling": ["0.48: empty"]}, "charge_correction_eV": 0.44, "nearest_atoms": ["V 0.00 0.00 0.00", "Se 0.00 -2.12 -1.54", "Se 1.84 1.06 -1.54", "Se 1.84 -1.06 1.54", "Se -1.84 1.06 -1.54", "Se 0.00 2.12 1.54", "Se -1.84 -1.06 1.54", "Hf -1.85 3.20 0.00", "Hf 1.85 -3.20 0.00", "Hf 1.84 3.20 0.00", "Hf 3.69 0.00 0.00", "Hf -1.85 -3.20 0.00", "Hf -3.70 0.00 0.00"]}, {"charge": -2, "method": "HSE06", "net_spin_μB": 3, "structure": "One V lies on a site of Hf, with 6 Se at 2.69 Å and 6 Hf at 3.64 Å.", "largest_moments_μB": ["V 2.58"], "Bader_charges_e": ["V +1.25"], "one_electron_levels_in_the_gap_eV": {"HSE06": ["0.04 (×3): up, filled, 63% on V, 28% on Se, 9% on Hf"], "r²SCAN+rVV10 with spin–orbit coupling": ["0.21 (×2): filled", "0.29: filled"]}, "charge_correction_eV": 1.8, "nearest_atoms": ["V 0.00 0.00 0.00", "Se -1.88 1.09 -1.58", "Se 1.88 1.09 -1.58", "Se 1.88 -1.09 1.59", "Se 0.00 -2.17 -1.58", "Se 0.00 2.17 1.59", "Se -1.88 -1.09 1.59", "Hf -1.82 3.16 0.00", "Hf 1.82 -3.16 0.00", "Hf 1.82 3.16 0.00", "Hf 3.64 0.00 0.00", "Hf -1.83 -3.15 0.00", "Hf -3.65 0.00 0.00"]}], "run_times": ["r²SCAN+rVV10 single point in our DFT code (36 atoms): 17 s on 4 vCPUs (AMD EPYC).", "r²SCAN+rVV10 rough relaxations of the search, up to eight in turn, in our DFT code, 18 runs (36 atoms): 51 to 4,002 s each on 4 vCPUs (AMD EPYC, Intel Xeon).", "relaxations with a learned potential, and not DFT (36 atoms): 5 s on one shared H100.", "relaxations with the learned potential PET-MAD, and not DFT (36 atoms): 103 s on 16 vCPUs (AMD EPYC).", "r²SCAN+rVV10 single point in our DFT code, 5 runs (108 atoms): 53 to 720 s each on 16 vCPUs (AMD EPYC, Intel Xeon).", "r²SCAN+rVV10 relaxation in our DFT code, 10 runs (108 atoms): 245 to 5,443 s each on 16 vCPUs (AMD EPYC, Intel Xeon).", "HSE06 single point in our DFT code (108 atoms): 14 s on one H200.", "HSE06 relaxation in our DFT code, 9 runs (108 atoms): 15 to 59 s each on one H200.", "HSE06 search for a lower electronic state in our DFT code, 3 runs (108 atoms): 56 to 140 s each on one H200.", "r²SCAN+rVV10 search for a lower electronic state in our DFT code, 3 runs (108 atoms): 480 to 628 s each on 16 vCPUs (AMD EPYC, Intel Xeon).", "screened hybrid single point in our DFT code (108 atoms): 35 s on one H200.", "screened hybrid single point with a search for a lower electronic state in our DFT code, 3 runs (108 atoms): 119 to 299 s each on one H200.", "rev-vdW-DF2 single point in our DFT code (108 atoms): 38 s on 16 vCPUs (AMD EPYC).", "rev-vdW-DF2 relaxation with a search for a lower electronic state in our DFT code, 3 runs (108 atoms): 447 to 1,533 s each on 16 vCPUs (AMD EPYC, Intel Xeon).", "r²SCAN+rVV10 spin–orbit single point in our DFT code (108 atoms): 21 s on one H100.", "r²SCAN+rVV10 spin–orbit single point with a search for a lower electronic state in our DFT code, 3 runs (108 atoms): 47 to 102 s each on one H200.", "r²SCAN+rVV10 single point in our DFT code (192 atoms): 18 s on one H200.", "r²SCAN+rVV10 relaxation in our DFT code, 3 runs (192 atoms): 40 to 53 s each on one H200."]}